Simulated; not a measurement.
{"formula": "Ba2AsSe3Br", "space_group": "Pnma", "property": "point defect", "of": {"defect": "N on Se's site", "site": ["Se", "8d", 0.209, 0.0017, 0.4175]}, "method": {"name": "HSE06 supercell at one k-point, with the atoms held where r²SCAN+rVV10 left them after a search in PBEsol, and corrected for its size", "program": "VASP 6.6.1, with our DFT code for the band gap and the permittivities, and pydefect 0.10.1 for the correction"}, "notes": ["Charges from +1 to −1 were calculated, in a supercell of 56 atoms whose images lie 12.3 Å apart. There, at one mean-value k-point, away from Γ, VASP relaxed eleven defect structures with PBEsol, and then, with r²SCAN+rVV10, the best at each charge that the defect held. A relaxation stops, often at its first step in the second functional, once it is predicted to gain under 4 meV more in the first or 8 meV in the second, and that gain is counted. One that runs out of steps may have up to 50 meV left. The size correction (after Kumagai and Oba) uses a static permittivity of 9 to 25 by axis. Of two sites it is on the one that is lowest at a charge of −1, by 0.01 eV in PBEsol. Its other charges were started only there, and on another site its levels may differ.", "Only the nearest neighbours are listed, so longer bonds may be left out.", "The remaining notes are on the crystal's structure and ground state.", "The gap in r²SCAN+rVV10 is typically 20 to 30% too narrow, by our tests."], "caution": "Some of these results are doubtful; see the notes after them.", "structure": {"cell": {"a": 12.281, "b": 7.091, "c": 9.993}, "sites": [["Ba", "4c", 0.1291, 0.25, 0.1421], ["Ba", "4c", 0.1592, 0.25, 0.6901], ["As", "4c", 0.4117, 0.25, 0.9715], ["Se", "4c", 0.395, 0.25, 0.2089], ["Se", "8d", 0.209, 0.0017, 0.4175], ["Br", "4c", 0.4479, 0.25, 0.6081]], "relaxed_in": "r²SCAN+rVV10", "starting_structure": "a calculated one from the Open Quantum Materials Database"}, "values": {"host_band_gap_eV": 2.59, "stable_charges": [1, 0, -1], "transition_levels": [{"charges": "+1/0", "above_valence_band_eV": 0.13, "below_conduction_band_eV": 2.46}, {"charges": "0/-1", "above_valence_band_eV": 1.02, "below_conduction_band_eV": 1.57}]}, "ground_state": {"method": "r²SCAN+rVV10", "program": "our DFT code", "energy_above_hull_meV_per_atom": 0, "magnetic_order": "none"}, "notes_on_the_results": {"notes": ["VASP then ran HSE06 on three of the defect's structures and on the perfect cell, with the atoms held. Those are the states that were stable in r²SCAN or might become so, and the hybrid hasn't tested any other charge. The valence-band top is the perfect cell's highest level, moved by r²SCAN's step from its k-point to the true top, and the gap of 2.6 eV is HSE06's by our DFT code.", "As the Fermi level rises through the gap, the defect's charge goes from +1 to 0, then −1. (+1/0) lies 0.13 eV above the valence-band top and 2.46 eV below the conduction-band bottom. (0/−1) lies 1.02 eV above the valence-band top and 1.57 eV below the conduction-band bottom.", "Counting from the valence-band top, the study from r²SCAN+rVV10's energies, in the same gap, has (+1/0) at 0.11 eV; (0/−1) at 0.94 eV.", "At a charge of −1, it has 1 As at 1.75 Å and 2 Ba at 2.85 to 2.97 Å, where Se had 1 As at 2.38 Å and 2 Ba at 3.31 Å, and lies 0.6 Å off the site. At a charge of 0, with one unpaired electron and 65% of the atoms' spin on one N, it has 1 As at 1.76 Å and 2 Ba at 3.03 to 3.09 Å, where Se had 1 As at 2.38 Å and 2 Ba at 3.31 Å, and lies 0.6 Å off the site. At a charge of +1, it has 1 As at 1.71 Å and 2 Ba at 3.05 to 3.13 Å, where Se had 1 As at 2.38 Å and 2 Ba at 3.31 Å, and lies 0.6 Å off the site, and one As atom has moved 0.7 Å towards the defect's site.", "At a charge of +1, HSE06 leaves a force of 0.7 eV/Å, net of any in the perfect cell, on an atom, so that state might gain up to some tenths of an eV by relaxing.", "HSE06 often makes so wide a gap too narrow, by a few tenths of an eV or, in the widest, by over 2 eV, so levels may lie further from one edge or both than is given, and one just inside the true gap may be missed."], "on_the_method": {"known_error": "Only two deep acceptors' levels were checked, which were 0.06 and 0.13 eV deeper than measured."}}, "run_times": {"this_property": ["Our DFT code, r²SCAN single point (28 atoms, 12 k-points): 19 s on 4 vCPUs (Intel Xeon).", "Our DFT code, r²SCAN single point (28 atoms, 54 k-points): 11 s on 16 vCPUs (AMD EPYC).", "Our DFT code, r²SCAN single point with band energies, 3 runs (28 atoms): from 14 s (24 k-points, bands at 4 k-points) to 52 s (12 k-points, bands at 49 k-points) on 16 vCPUs (Intel Xeon), summing to 99 s.", "Our DFT code, HSE06 single point with band energies (28 atoms, 12 k-points, bands at 3 k-points): 6.1 min on 32 vCPUs (Intel Xeon).", "Our DFT code, r²SCAN DFPT Γ-point phonons, permittivity and Born charges with their ground state (28 atoms, 24 k-points, 72-point k-mesh for the density and further k-points of its own for the field's response): 9.6 min on 16 vCPUs (Intel Xeon).", "Our DFT code, r²SCAN DFPT Γ-point phonons with their ground state (28 atoms, 72 k-points): 7.7 min on 16 vCPUs (Intel Xeon).", "pydefect, finite-size charge corrections, 11 runs: 2 to 3 s each on 4 vCPUs, summing to 26 s.", "Its runs, timed or not, include those on the perfect crystal, and the semilocal search for the defect's structures."]}}